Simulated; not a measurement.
{"series": "A free film of a compound in the phase monoclinic (P2₁/c) with (010) faces, 6 layers of cations thick, with its lattice free, bare", "what_changes": "the compound", "about": "These values are gathered from the members' own records, and the series may have further members that aren't given here. A pair of members is compared in the methods that have both. The methods disagree on it if two put it in opposite orders, each by more than any stated margin, and it's otherwise too close to tell if one is within that margin. Signs are counted likewise. A percentage is null where the mean size is within the margin. Agreement between methods doesn't show that they're right.", "quantities": [{"quantity": "the mean surface energy of its two faces, in J/m²", "methods_and_checks": ["Single points, in VASP unless another code is named, on r²SCAN+rVV10 structures that the learned potential PET-MAD searched, at 0 K with static nuclei. One-shot HSE06 is HSE06's energy and levels on r²SCAN+rVV10's orbitals, without self-consistency. r²SCAN+rVV10's bare surface energies, as means over Wulff shapes, against 17 measured on oxides, nearly all by calorimetry on powders: 28% off on average (our mark is 25%), and 7 are too large in size; the changes between them are 79% off (mark 50%), and 37 of 49 go the right way. This missed our marks. The measurements disagree too: monoclinic ZrO2 has 3.45 J/m² by its heat of solution (Radha et al., 2009), and 1.93 by that of adsorbing water (Drazin and Castro, 2015). r²SCAN+rVV10's shifts of the outer atoms, against 18 from diffraction on TiO2, Al2O3, MgO and ZnO: 64% off on average (our mark is 40%), and 12 are too large in size; 16 of 18 have the right sign. This missed our marks. A search with twice the effort, from another seed, found a lower form, by over 0.02 J/m², in 0 of 40 bare films that keep their phase. The largest gain was 0.00 J/m², or 0% of their mean surface energy. The records give the forms so found, but a film with no such start may have missed as much."], "members": [{"member": "HfO2", "r²SCAN+rVV10": 1.743, "r²SCAN": 1.524, "PBEsol": 1.431, "LDA": 1.643, "one-shot HSE06": 1.384, "HSE06": 1.382}, {"member": "ZrO2", "r²SCAN+rVV10": 1.554, "r²SCAN": 1.353, "PBEsol": 1.277, "LDA": 1.489, "one-shot HSE06": 1.241, "HSE06": 1.242}, {"member": "Hf0.5Zr0.5O2", "r²SCAN+rVV10": 1.64, "r²SCAN": 1.429, "PBEsol": 1.347, "LDA": 1.559, "one-shot HSE06": 1.305, "HSE06": 1.305}], "agreement": {"margin": 0.02, "all methods": {"on_each_member's_sign": {"agree": 3, "disagree": 0}, "on_each_pair's_order": {"agree": 3, "disagree": 0}}, "r²SCAN against r²SCAN+rVV10": {"on_each_member's_sign": {"agree": 3, "disagree": 0}, "on_each_pair's_order": {"agree": 3, "disagree": 0}, "mean_difference": -0.21, "mean_absolute_difference_as_percent_of_the_mean_size": 12.8, "mean_absolute_difference_in_changes_between_members_as_percent_of_their_mean_size": 9.5}, "PBEsol against r²SCAN+rVV10": {"on_each_member's_sign": {"agree": 3, "disagree": 0}, "on_each_pair's_order": {"agree": 3, "disagree": 0}, "mean_difference": -0.294, "mean_absolute_difference_as_percent_of_the_mean_size": 17.9, "mean_absolute_difference_in_changes_between_members_as_percent_of_their_mean_size": 18.5}, "LDA against r²SCAN+rVV10": {"on_each_member's_sign": {"agree": 3, "disagree": 0}, "on_each_pair's_order": {"agree": 3, "disagree": 0}, "mean_difference": -0.082, "mean_absolute_difference_as_percent_of_the_mean_size": 5.0, "mean_absolute_difference_in_changes_between_members_as_percent_of_their_mean_size": 18.5}, "one-shot HSE06 against r²SCAN+rVV10": {"on_each_member's_sign": {"agree": 3, "disagree": 0}, "on_each_pair's_order": {"agree": 3, "disagree": 0}, "mean_difference": -0.336, "mean_absolute_difference_as_percent_of_the_mean_size": 20.4, "mean_absolute_difference_in_changes_between_members_as_percent_of_their_mean_size": 24.3}, "HSE06 against r²SCAN+rVV10": {"on_each_member's_sign": {"agree": 3, "disagree": 0}, "on_each_pair's_order": {"agree": 3, "disagree": 0}, "mean_difference": -0.336, "mean_absolute_difference_as_percent_of_the_mean_size": 20.4, "mean_absolute_difference_in_changes_between_members_as_percent_of_their_mean_size": 25.9}}}, {"quantity": "the film's energy over the compound's usual crystal, in meV per cation", "methods_and_checks": ["Single points, in VASP unless another code is named, on r²SCAN+rVV10 structures that the learned potential PET-MAD searched, at 0 K with static nuclei. One-shot HSE06 is HSE06's energy and levels on r²SCAN+rVV10's orbitals, without self-consistency. r²SCAN+rVV10's bare surface energies, as means over Wulff shapes, against 17 measured on oxides, nearly all by calorimetry on powders: 28% off on average (our mark is 25%), and 7 are too large in size; the changes between them are 79% off (mark 50%), and 37 of 49 go the right way. This missed our marks. The measurements disagree too: monoclinic ZrO2 has 3.45 J/m² by its heat of solution (Radha et al., 2009), and 1.93 by that of adsorbing water (Drazin and Castro, 2015). r²SCAN+rVV10's shifts of the outer atoms, against 18 from diffraction on TiO2, Al2O3, MgO and ZnO: 64% off on average (our mark is 40%), and 12 are too large in size; 16 of 18 have the right sign. This missed our marks. A search with twice the effort, from another seed, found a lower form, by over 0.02 J/m², in 0 of 40 bare films that keep their phase. The largest gain was 0.00 J/m², or 0% of their mean surface energy. The records give the forms so found, but a film with no such start may have missed as much."], "members": [{"member": "HfO2", "r²SCAN+rVV10": 477.7, "r²SCAN": 417.8, "PBEsol": 392.2, "LDA": 450.3, "one-shot HSE06": 379.4, "HSE06": 378.9}, {"member": "ZrO2", "r²SCAN+rVV10": 433.3, "r²SCAN": 377.1, "PBEsol": 355.9, "LDA": 415.0, "one-shot HSE06": 345.9, "HSE06": 346.3}, {"member": "Hf0.5Zr0.5O2", "r²SCAN+rVV10": 453.1, "r²SCAN": 394.9, "PBEsol": 372.1, "LDA": 430.9, "one-shot HSE06": 360.7, "HSE06": 360.5}], "agreement": {"margin": 3.0, "all methods": {"on_each_member's_sign": {"agree": 3, "disagree": 0}, "on_each_pair's_order": {"agree": 3, "disagree": 0}}, "r²SCAN against r²SCAN+rVV10": {"on_each_member's_sign": {"agree": 3, "disagree": 0}, "on_each_pair's_order": {"agree": 3, "disagree": 0}, "mean_difference": -58.1, "mean_absolute_difference_as_percent_of_the_mean_size": 12.8, "mean_absolute_difference_in_changes_between_members_as_percent_of_their_mean_size": 8.3}, "PBEsol against r²SCAN+rVV10": {"on_each_member's_sign": {"agree": 3, "disagree": 0}, "on_each_pair's_order": {"agree": 3, "disagree": 0}, "mean_difference": -81.3, "mean_absolute_difference_as_percent_of_the_mean_size": 17.9, "mean_absolute_difference_in_changes_between_members_as_percent_of_their_mean_size": 18.2}, "LDA against r²SCAN+rVV10": {"on_each_member's_sign": {"agree": 3, "disagree": 0}, "on_each_pair's_order": {"agree": 3, "disagree": 0}, "mean_difference": -22.6, "mean_absolute_difference_as_percent_of_the_mean_size": 5.0, "mean_absolute_difference_in_changes_between_members_as_percent_of_their_mean_size": 20.5}, "one-shot HSE06 against r²SCAN+rVV10": {"on_each_member's_sign": {"agree": 3, "disagree": 0}, "on_each_pair's_order": {"agree": 3, "disagree": 0}, "mean_difference": -92.7, "mean_absolute_difference_as_percent_of_the_mean_size": 20.4, "mean_absolute_difference_in_changes_between_members_as_percent_of_their_mean_size": 24.5}, "HSE06 against r²SCAN+rVV10": {"on_each_member's_sign": {"agree": 3, "disagree": 0}, "on_each_pair's_order": {"agree": 3, "disagree": 0}, "mean_difference": -92.8, "mean_absolute_difference_as_percent_of_the_mean_size": 20.4, "mean_absolute_difference_in_changes_between_members_as_percent_of_their_mean_size": 26.6}}}, {"quantity": "the film's gap, in eV", "methods_and_checks": ["Single points, in VASP unless another code is named, on r²SCAN+rVV10 structures that the learned potential PET-MAD searched, at 0 K with static nuclei. One-shot HSE06 is HSE06's energy and levels on r²SCAN+rVV10's orbitals, without self-consistency. The crystals' ionisation energies in HSE06, one-shot or self-consistent, against 9 from photoemission on oxides and GaN: 7% off on average (our mark is 10%), and 3 are too large in size; the changes between them are 71% off (mark 50%), and 24 of 27 go the right way. This missed our marks. A search with twice the effort, from another seed, found a lower form, by over 0.02 J/m², in 0 of 40 bare films that keep their phase. The largest gain was 0.00 J/m², or 0% of their mean surface energy. The records give the forms so found, but a film with no such start may have missed as much. One-shot gaps are wider than self-consistent ones by 10% in TiO2, 32% in CeO2, and within 5% of them in our other compounds that had both."], "members": [{"member": "HfO2", "r²SCAN+rVV10": 4.42, "one-shot HSE06": 5.66, "HSE06": 5.57}, {"member": "ZrO2", "r²SCAN+rVV10": 4.04, "one-shot HSE06": 5.25, "HSE06": 5.16}, {"member": "Hf0.5Zr0.5O2", "r²SCAN+rVV10": 4.15, "one-shot HSE06": 5.36, "HSE06": 5.28}], "agreement": {"margin": 0.05, "all methods": {"on_each_member's_sign": {"agree": 3, "disagree": 0}, "on_each_pair's_order": {"agree": 3, "disagree": 0}}, "one-shot HSE06 against r²SCAN+rVV10": {"on_each_member's_sign": {"agree": 3, "disagree": 0}, "on_each_pair's_order": {"agree": 3, "disagree": 0}, "mean_difference": 1.22, "mean_absolute_difference_as_percent_of_the_mean_size": 29.0, "mean_absolute_difference_in_changes_between_members_as_percent_of_their_mean_size": 7.9}, "HSE06 against r²SCAN+rVV10": {"on_each_member's_sign": {"agree": 3, "disagree": 0}, "on_each_pair's_order": {"agree": 3, "disagree": 0}, "mean_difference": 1.13, "mean_absolute_difference_as_percent_of_the_mean_size": 27.0, "mean_absolute_difference_in_changes_between_members_as_percent_of_their_mean_size": 7.9}}}, {"quantity": "the crystal's ionisation energy through the film's faces, as their mean, in eV", "methods_and_checks": ["Single points, in VASP unless another code is named, on r²SCAN+rVV10 structures that the learned potential PET-MAD searched, at 0 K with static nuclei. One-shot HSE06 is HSE06's energy and levels on r²SCAN+rVV10's orbitals, without self-consistency. The crystals' ionisation energies in HSE06, one-shot or self-consistent, against 9 from photoemission on oxides and GaN: 7% off on average (our mark is 10%), and 3 are too large in size; the changes between them are 71% off (mark 50%), and 24 of 27 go the right way. This missed our marks. A search with twice the effort, from another seed, found a lower form, by over 0.02 J/m², in 0 of 40 bare films that keep their phase. The largest gain was 0.00 J/m², or 0% of their mean surface energy. The records give the forms so found, but a film with no such start may have missed as much. One-shot gaps are wider than self-consistent ones by 10% in TiO2, 32% in CeO2, and within 5% of them in our other compounds that had both."], "members": [{"member": "HfO2", "r²SCAN+rVV10": 8.25, "one-shot HSE06": 8.98, "HSE06": 9.0}, {"member": "ZrO2", "r²SCAN+rVV10": 8.06, "one-shot HSE06": 8.79, "HSE06": 8.8}, {"member": "Hf0.5Zr0.5O2", "r²SCAN+rVV10": 8.14, "one-shot HSE06": 8.87, "HSE06": 8.89}], "agreement": {"margin": 0.05, "all methods": {"on_each_member's_sign": {"agree": 3, "disagree": 0}, "on_each_pair's_order": {"agree": 3, "disagree": 0}}, "one-shot HSE06 against r²SCAN+rVV10": {"on_each_member's_sign": {"agree": 3, "disagree": 0}, "on_each_pair's_order": {"agree": 3, "disagree": 0}, "mean_difference": 0.73, "mean_absolute_difference_as_percent_of_the_mean_size": 9.0, "mean_absolute_difference_in_changes_between_members_as_percent_of_their_mean_size": 0.0}, "HSE06 against r²SCAN+rVV10": {"on_each_member's_sign": {"agree": 3, "disagree": 0}, "on_each_pair's_order": {"agree": 3, "disagree": 0}, "mean_difference": 0.747, "mean_absolute_difference_as_percent_of_the_mean_size": 9.2, "mean_absolute_difference_in_changes_between_members_as_percent_of_their_mean_size": 5.3}}}, {"quantity": "the mean strain of the free lattice, in per cent", "methods_and_checks": ["Single points, in VASP unless another code is named, on r²SCAN+rVV10 structures that the learned potential PET-MAD searched, at 0 K with static nuclei. One-shot HSE06 is HSE06's energy and levels on r²SCAN+rVV10's orbitals, without self-consistency. It hasn't been checked against measurements. A search with twice the effort, from another seed, found a lower form, by over 0.02 J/m², in 0 of 40 bare films that keep their phase. The largest gain was 0.00 J/m², or 0% of their mean surface energy. The records give the forms so found, but a film with no such start may have missed as much."], "members": [{"member": "HfO2", "r²SCAN+rVV10": -0.94}, {"member": "ZrO2", "r²SCAN+rVV10": -0.95}, {"member": "Hf0.5Zr0.5O2", "r²SCAN+rVV10": -0.93}]}]}